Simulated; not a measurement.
{"formula": "K3AuO", "space_group": "Pm-3m", "property": "Bader charges", "method": {"name": "r²SCAN+rVV10, with Bader's analysis of the density", "program": "our DFT code", "known_error": "In our tests on over 100 crystals, our DFT code's and VASP's mean charges of an element differed by 0.01 e in the median, and by about 0.3 e at most, in perchlorates, where our DFT code's match a calculation with all the electrons."}, "notes": ["A Bader charge is not an oxidation state: in a salt it's usually smaller, and in an alloy it also counts how the atoms share the space.", "Our own script averages the atoms' charges, and gives any maximum of the density on a bond between two like atoms of a non-metal or metalloid to those atoms.", "The values leave out spin–orbit coupling."], "caution": "The crystal's structure or ground state is in some doubt; see the notes after the results.", "structure": {"cell": {"a": 5.178}, "sites": [["K", "3c", 0, 0.5, 0.5], ["Au", "1a", 0, 0, 0], ["O", "1b", 0.5, 0.5, 0.5]], "relaxed_in": "r²SCAN+rVV10", "starting_structure": "a calculated one from the Open Quantum Materials Database"}, "values": {"mean_charges_e": {"K": 0.77, "Au": -0.84, "O": -1.48}, "mean_basin_volumes_Å3": {"K": 22.1, "Au": 51.8, "O": 20.7}}, "ground_state": {"method": "r²SCAN+rVV10", "program": "our DFT code", "energy_above_hull_meV_per_atom": 31, "magnetic_order": "none"}, "notes_on_the_results": {"notes": ["The remaining notes are on the crystal's structure and ground state.", "The crystal's relaxation began in space group I4/mcm with 10 atoms in the primitive cell, and ended within 0.03 Å of the higher symmetry of space group Pm-3m.", "Learned potentials relaxed some other structures of this formula and put them higher, and DFT didn't calculate them, so one may still be lower.", "In our tests on compounds of Rh, Ir, Pd, Pt or Au with oxygen or a halogen, so narrow a gap in r²SCAN+rVV10 was typically 45 to 65% narrower than HSE06's, which may itself be too wide."]}, "run_times": {"this_property": ["Our DFT code, r²SCAN+rVV10 single point with Bader charges (5 atoms, 7×7×7 k-mesh): 10 s on 4 vCPUs (Intel Xeon)."]}}